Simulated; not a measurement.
{"formula": "YPd9In2", "space_group": "P4/mmm", "property": "orbital make-up of the electronic states", "method": {"name": "r²SCAN, with Löwdin's projections of the states", "program": "our DFT code", "known_error": "In our tests on 61 crystals, our DFT code and VASP agreed within 0.05 eV on a centre and 1 point on a share nine times in ten, but another choice of orbitals often changes a share by 10 to 60% of itself, and typically moves a centre by 0.1 eV, or by 0.3 for an early metal's d and 0.7 for a metal's p."}, "notes": ["Our DFT code projects the states on free atoms' orbitals, made orthogonal by Löwdin's method, and our own script averages over energy, so counts and shares are approximate.", "A shell's centre is the mean energy of the middle 80% of its filled states, over all its element's atoms, and its marks are the means around their 10% and 90% points. Its count includes its share of the bonds, so a formally empty shell has one too.", "Energies are from the Fermi level, and states are counted down to −12 eV, or −17 for Y 4d, In 5s and In 5p. A shell may have gaps between its marks, so its centre is a mean and needn't be a level. Weight in a distant band can pull a mark far out, and the centre too.", "Densities of states are of both spins, and are converged to about 5%, except beside narrow peaks and in dips. Those at the Fermi level are averaged over about 0.1 eV, so beside a steep edge they take in its tail.", "The rest of the states lies in shells that aren't named, such as most elements' outer s, or in no orbital, as between the atoms. Most metals' empty p shells aren't projected on, so their neighbours' counts and shares take in part of that weight.", "The d shell of Y is wide enough to take in part of the neighbours' states, so its weight in the filled states and at the Fermi level can be too high.", "These states are calculated without spin–orbit coupling, which would split In 5p."], "structure": {"cell": {"a": 4.042, "c": 12.046}, "sites": [["Y", "1a", 0, 0, 0], ["Pd", "1c", 0.5, 0.5, 0], ["Pd", "2e", 0, 0.5, 0.5], ["Pd", "2h", 0.5, 0.5, 0.3347], ["Pd", "4i", 0, 0.5, 0.1734], ["In", "2g", 0, 0, 0.338]], "relaxed_in": "r²SCAN", "starting_structure": "a calculated one from the Alexandria database"}, "values": {"filled_shells": {"Y 4d": {"electrons_per_atom": 2.0, "centre_eV": -2.64, "lower_mark_eV": -4.4, "upper_mark_eV": -0.5}, "Pd 4d": {"electrons_per_atom": 9.3, "centre_eV": -2.46, "lower_mark_eV": -4.1, "upper_mark_eV": -0.8}, "In 5s": {"electrons_per_atom": 1.1, "centre_eV": -5.73, "lower_mark_eV": -7.6, "upper_mark_eV": -0.5}, "In 5p": {"electrons_per_atom": 1.8, "centre_eV": -3.62, "lower_mark_eV": -5.4, "upper_mark_eV": -1.2}}, "states_at_the_fermi_level_per_eV_per_atom": 0.66, "mean_states_per_eV_per_atom_in_ranges_from_the_fermi_level": {"−1.5 to 0 eV": 1.33, "−0.3 to 0 eV": 0.98, "0 to 0.3 eV": 0.37, "0 to 1.5 eV": 0.22}, "shares_at_the_fermi_level_percent": {"Pd 4d": 74, "Y 4d": 5, "In 5p": 4, "In 5s": 4, "the rest": 13}, "states_at_the_fermi_level_per_eV_per_atom_of_its_element": {"Y 4d": 0.37, "Pd 4d": 0.65, "In 5s": 0.17, "In 5p": 0.18}}, "ground_state": {"method": "r²SCAN", "program": "our DFT code", "energy_above_hull_meV_per_atom": 20, "magnetic_order": "none"}, "notes_on_the_results": {"notes": ["Within 1.5 eV of the Fermi level the density of states, per eV and atom and averaged over about 0.1 eV, is highest (2.67) at the lower end of that range. Within 1.5 eV of the Fermi level it is lowest (0.14) at +0.75 eV."]}, "run_times": {"this_property": ["Our DFT code, r²SCAN single point with density of states (12 atoms, 243 k-points, 1,536-point k-mesh for the density of states): 21 s on 16 vCPUs (AMD EPYC)."]}}